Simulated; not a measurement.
{"formula": "K2TlVSe4", "space_group": "I-42m", "property": "relaxed structure and formation energy", "method": {"name": "r²SCAN+rVV10", "program": "our DFT code"}, "notes": ["A learned potential took the relaxation's first steps, and DFT finished it. No distortion of lower symmetry was looked for, except any that an order of spins or orbitals brings, so the crystal may be unstable against one.", "The values with spin–orbit coupling rest on a further run, with no atom moved. All the others leave it out. In our tests on six compounds, our DFT code and VASP differed by 0.01 eV per atom on average in the coupling's effect on the formation energy.", "The hull is built from a list of measured and predicted phases of these elements, in the same method. Most of those were relaxed by a learned potential and then loosely by DFT, which in a few left the potential's cell as it was.", "In our tests the cohesive energies of 22 transition metals missed by 0.4 eV per atom on average, and a compound carries its elements' errors in proportion.", "Without spin–orbit coupling, which lowers free atoms of Tl, Pb, Bi and Po, the cohesive energy is too high.", "The formation energy is relative to bcc K, hcp Tl, bcc V and trigonal Se.", "Our list of phases has no other structure of this formula, so none was compared.", "The gap in r²SCAN+rVV10 is typically 20 to 30% too narrow, by our tests."], "values": {"formation_energy_eV_per_atom": -1.028, "energy_above_hull_meV_per_atom": 19, "cohesive_energy_eV_per_atom": 3.52, "band_gap_eV": 1.45, "gap_is_direct": true, "least_direct_gap_eV": 1.45, "density_g_per_cm3": 4.57, "volume_Å3_per_atom": 29.49, "magnetic_order": "none", "formation_energy_with_spin_orbit_eV_per_atom": -1.013, "band_gap_with_spin_orbit_eV": 1.4, "least_direct_gap_with_spin_orbit_eV": 1.4, "dimensions_of_bonding": 3, "is_polar": false, "nearest_neighbours_Å": {"V–Se": 2.29, "Tl–Se": 3.06, "K–Se": 3.24}, "neighbours": {"K": "8 Se (4 at 3.24 and 4 at 3.82 Å), 2 K at 3.85 Å, 2 Tl at 3.92 Å and 2 V at 3.92 Å [KSe₈ triangular dodecahedron]", "Tl": "4 Se at 3.06 Å, 2 V at 3.85 Å and 4 K at 3.92 Å", "V": "4 Se at 2.29 Å [VSe₄ tetrahedron]", "Se": "1 V at 2.29 Å, 1 Tl at 3.06 Å and 4 K (2 at 3.24 and 2 at 3.82 Å)"}, "lowest_mixture_of_other_formulas": [{"formula": "K3VSe4", "space_group": "Pnma", "share_of_atoms": 0.667, "formation_energy_eV_per_atom": -1.254, "structure_is_from": "Alexandria"}, {"formula": "Tl3VSe4", "space_group": "I-43m", "share_of_atoms": 0.333, "formation_energy_eV_per_atom": -0.632, "structure_is_from": "the Materials Project"}], "energy_above_that_mixture_meV_per_atom": 19}, "structure": {"cell": {"a": 7.832, "c": 7.693}, "sites": [["K", "4c", 0, 0.5, 0], ["Tl", "2a", 0, 0, 0], ["V", "2b", 0, 0, 0.5], ["Se", "8i", 0.1646, 0.1646, 0.3201]], "relaxed_in": "r²SCAN+rVV10", "before_relaxation": {"source": "a calculated one from the Open Quantum Materials Database", "space_group": "I-42m", "cell": {"a": 8.035, "c": 7.83}, "sites": [["K", "4c", 0, 0.5, 0], ["Tl", "2a", 0, 0, 0], ["V", "2b", 0, 0, 0.5], ["Se", "8i", 0.1617, 0.1617, 0.3225]]}}, "notes_on_the_results": {"notes": ["Through its 4 Se, Tl shares edges with 2 V. Through its 4 Se, V shares edges with 2 Tl. That count leaves out K.", "No moments survive from a start with parallel spins.", "The band gap is direct, at the zone-boundary point k = (1, 0, 0). Here k is in the reciprocal axes of the conventional cell."], "on_the_method": {"known_error": "On compounds with a large volume per atom in our tests, it missed measured formation enthalpies by 0.06 eV per atom and volumes by 1.7% on average. Its competing phases and elements may have used any of our builds. Put on one zero, their energies agreed within 0.13 meV per atom in nine of ten, but about one magnetic run in fifty ended in another state."}}, "run_times": {"relaxation_and_ground_state": ["The learned potential PET-OMat, first guess at the structure, which DFT may not use (8 atoms): 9 s on 4 vCPUs (Intel Xeon).", "Our DFT code, r²SCAN+rVV10 single point, 3 runs (8 atoms): from 5 s (3×3×3 k-mesh) to 18 s (192 k-points) on 4 vCPUs, summing to 39 s.", "Our DFT code, r²SCAN+rVV10 relaxation (8 atoms, 32 k-points, 5 steps): 12 s on 4 vCPUs (AMD EPYC).", "Our DFT code, r²SCAN+rVV10 single point with band energies, 2 runs (8 atoms, 45 k-points): 9 s (bands at 34 k-points) and 10 s (bands at 3 k-points) on 4 vCPUs.", "Our DFT code, r²SCAN+rVV10+SOC single point with band energies (8 atoms, 3×3×3 k-mesh, bands at 8 k-points): 28 s on 4 vCPUs (Intel Xeon).", "Together these used 7.1 vCPU-minutes."]}}